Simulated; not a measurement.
{"formula": "AlCrSnO6", "space_group": "P4_2nm", "property": "magnetocrystalline anisotropy and orbital moments", "method": {"name": "r²SCAN with spin–orbit coupling, by second variation with a local stand-in for r²SCAN's exchange–correlation kernel in the spins' response", "program": "dft", "known_error": "On 20 ferromagnetic metals in our tests, given their measured structures and orders, it had the measured easy direction for 15 and the anisotropy constant within a factor of two for 10, but another order can reverse its sign."}, "notes": ["These values belong to the calculated collinear order, which may well not be the real one, and another order would have others.", "The finest k-mesh has 1,728 points, with 106 empty bands and a smearing of 0.1 eV.", "An element's sites are numbered as they come in the structure.", "The remaining notes are on the crystal's structure and ground state.", "r²SCAN+U can choose the wrong magnetic order, or give one to a crystal that really has none."], "caution": "The crystal's structure or ground state is in some doubt; see the notes after the results.", "structure": {"cell": {"a": 4.502, "c": 8.921}, "sites": [["Al", "2a", 0, 0, 0], ["Cr", "2a", 0, 0, 0.3314], ["Sn", "2a", 0, 0, 0.6656], ["O", "4c", 0.1824, 0.1824, 0.1677], ["O", "4c", 0.2032, 0.2032, 0.4877], ["O", "4c", 0.2086, 0.2086, 0.8428]], "relaxed_in": "r²SCAN+U (U = 1 eV on Cr)", "starting_structure": "a calculated one from the Alexandria database"}, "values": {"anisotropy_constant_MJ_per_m3": null}, "ground_state": {"method": "r²SCAN+U", "program": "dft", "energy_above_hull_meV_per_atom": 117, "magnetic_order": "ferromagnetic", "kind_of_order_is_decided_in_this_method": false}, "notes_on_the_results": {"notes": ["None of the figures below is given as a value, since it is an oxide or a halide that comes out as a metal, which is often false and then spoils the anisotropy.", "Spin–orbit coupling is added to the collinear state by second variation. In r²SCAN the spin moments within atomic spheres are Cr 1.09, O1 −0.04, O2 −0.05, O3 −0.07 μB. This calculation leaves out the U, so its moments and gap differ from the ground state's. The net spin moment gives μ₀M = 0.13 T.", "The easy axis comes out as c. Spins at right angles to it, along a, cost 0.0040 meV per magnetic atom more, so K = 0.0070 MJ/m³, to within about 0.0008 from the k-points and their smearing.", "Orbital moments within atomic spheres, in second variation, with the spins along c and then along a, and positive where parallel to the atom's spin: Cr −0.019 and −0.018 μB.", "The remaining notes are on the crystal's structure and ground state.", "The magnetic order is undecided, since the lowest states are too close to rank with confidence.", "The crystal comes out as a metal with its U, which suits insulators: a U favours moments, and an order of charges or orbitals that would open a gap can be missed."]}, "run_times": {"this_property": ["r²SCAN single point with force-theorem magnetic anisotropy, 2 runs (18 atoms, 216 k-points, spin-polarised): 56 s and 2.5 min (1,728-point k-mesh for the non-self-consistent bands) on 16 vCPUs.", "pymatgen, Ewald sums of magnetic dipoles: 1 s on 4 vCPUs (AMD EPYC).", "Together these used 54 vCPU-minutes."]}}